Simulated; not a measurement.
{"formula": "Ti5TaC6", "space_group": "C2/m", "property": "surface energy and work function", "of": {"face": "(0 1 0)", "termination": "Ti2C2, with TiTaC2 at 1.54 Å beneath it as cut"}, "method": {"name": "r²SCAN on a slab", "program": "dft", "known_error": "In our r²SCAN tests, work functions were 0.2 eV too low on average and up to 0.7 (37 faces of 16 crystals), and five elements' mean surface energies within 21% of measurement; compounds' are untested."}, "notes": ["The surface stress is rough: in our test on one face of a metal, it went from 0.8 to 1.9 N/m with the mesh and the thickness.", "The cut breaks 37.3 Ti–Ti (3.07 to 3.08 Å), 29.9 Ti–C (2.16 to 2.18 Å) and 7.5 Ti–Ta (3.08 Å) bonds per nm², for the two new faces together.", "The slab is bare and stoichiometric. A learned potential (PET-OMat) chose its cut and starting positions, from which r²SCAN relaxed it. A reconstruction may have been missed, and no other thickness was tried.", "The values leave out spin–orbit coupling."], "values": {"surface_energy_J_per_m2": 3.77, "work_function_eV": 3.83, "tensile_surface_stress_averaged_over_directions_N_per_m": 0.7, "outer_atoms_move_out_from_slab_middle_A": {"Ti": -0.16, "C": -0.03}}, "structure": {"cell": {"a": 5.331, "b": 9.233, "c": 5.331, "beta": 109.47}, "sites": [["Ti", "2a", 0, 0, 0], ["Ti", "4g", 0, 0.3323, 0], ["Ti", "4h", 0, 0.1664, 0.5], ["Ta", "2d", 0, 0.5, 0.5], ["C", "4i", 0.2488, 0, 0.7506], ["C", "8j", 0.2489, 0.1673, 0.2487]], "relaxed_in": "r²SCAN", "starting_structure": "a calculated one from the Alexandria database", "slab": {"atoms": 36, "thickness_A": 13.8, "surface_cell": {"a": 5.33, "b": 5.33, "gamma": 70.5}}}, "ground_state": {"method": "r²SCAN", "program": "dft", "energy_above_hull_meV_per_atom": 0, "magnetic_order": "none"}, "run_times": {"this_property": ["The learned potential PET-OMat, first guess at the structure, which DFT may not use (12 atoms): 12 s on 4 vCPUs (AMD EPYC).", "The learned potential PET-OMat, screening and relaxations of candidate slabs, 3 runs (at most 112 atoms): from 28 s (1 face) to 3.9 min (17 faces) on 16 vCPUs (AMD EPYC), summing to 4.9 min.", "r²SCAN relaxation in a fixed cell, 3 runs (cell with vacuum): from 37 s (36 atoms, 49 k-points, 5 steps) to 44 s (60 atoms, 30 k-points, 4 steps) on 16 vCPUs (AMD EPYC), summing to 2.1 min.", "r²SCAN single point, 6 runs: from 29 s (12 atoms, 1,680 k-points) to 59 s (60 atoms, 56 k-points, cell with vacuum) on 16 vCPUs (AMD EPYC), summing to 4.7 min.", "Together these used 3.1 vCPU-hours.", "These runs were for 3 cuts of its faces together."]}}